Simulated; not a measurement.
{"formula": "C15H12Br2N2O3", "space_group": "Cc", "property": "point defect", "of": {"defect": "O vacancy", "site": ["O", "4a", 0.4569, 0.2148, 0.6253]}, "method": {"name": "DD-RSH-CAM supercell at one k-point, with the atoms held where r²SCAN+rVV10 left them after a search in PBEsol, and corrected for its size", "program": "VASP 6.6.1, with our DFT code for the band gap and the permittivities, and pydefect 0.10.1 for the correction", "known_error": "Seven anion vacancies' levels were 0.2 eV from measured ones on average."}, "notes": ["Charges from +2 to −2 were calculated, in a supercell of 136 atoms whose images lie 10.4 Å apart. There, at one mean-value k-point, away from Γ, VASP relaxed 15 defect structures with PBEsol, and then, with r²SCAN+rVV10, the best at each charge that the defect held. A relaxation stops, often at its first step in the second functional, once it is predicted to gain under 4 meV more in the first or 8 meV in the second, and that gain is counted. One that runs out of steps may have up to 50 meV left. The size correction (after Kumagai and Oba) uses a static permittivity of 3.3 to 4.9 by axis. Of three sites it is on the one that is lowest at a charge of 0, by 0.76 and 2.61 eV in PBEsol. Its other charges were started only there, and on another site its levels may differ.", "Only the nearest neighbours are listed, so longer bonds may be left out.", "In our tests on nine oxides of Zn, Cd or main-group metals, DD-RSH-CAM's gap was always wider than the measured one, by 0.7 eV on average. So this gap may be too wide, and levels may lie nearer one edge or both than is given.", "The remaining notes are on the crystal's structure and ground state.", "In a crystal of molecules, the gap in r²SCAN+rVV10 was typically 35 to 45% narrower than by G₀W₀ in our tests."], "caution": "Some of these results are doubtful; see the notes after them.", "values": {"host_band_gap_eV": 4.54, "stable_charges": [0], "transition_levels": []}, "structure": {"cell": {"a": 10.434, "b": 12.882, "c": 10.793, "beta": 94.83}, "sites": [["C", "4a", 0, 0.0243, 0], ["C", "4a", 0.0058, 0.1066, 0.0832], ["C", "4a", 0.0199, 0.2746, 0.2472], ["C", "4a", 0.1499, 0.3526, 0.8026], ["C", "4a", 0.159, 0.2643, 0.7308], ["C", "4a", 0.1933, 0.3483, 0.928], ["C", "4a", 0.2112, 0.1715, 0.7798], ["C", "4a", 0.2455, 0.2587, 0.981], ["C", "4a", 0.2547, 0.1694, 0.9079], ["C", "4a", 0.3034, 0.0744, 0.9658], ["C", "4a", 0.3543, 0.1817, 0.3686], ["C", "4a", 0.3984, 0.3662, 0.3418], ["C", "4a", 0.4019, 0.2815, 0.4232], ["C", "4a", 0.4452, 0.4626, 0.3792], ["C", "4a", 0.4552, 0.297, 0.5466], ["H", "4a", 0.0137, 0.3508, 0.2901], ["H", "4a", 0.0397, 0.0499, 0.531], ["H", "4a", 0.0529, 0.0959, 0.1754], ["H", "4a", 0.1205, 0.2526, 0.2431], ["H", "4a", 0.1064, 0.4226, 0.7625], ["H", "4a", 0.2531, 0.0299, 0.7626], ["H", "4a", 0.2774, 0.2542, 0.079], ["H", "4a", 0.3309, 0.0746, 0.0657], ["H", "4a", 0.3582, 0.3538, 0.2472], ["H", "4a", 0.3728, 0.1059, 0.5396], ["H", "4a", 0.4383, 0.4732, 0.8143], ["H", "4a", 0.4701, 0.2827, 0.8007], ["O", "4a", 0.2174, 0.0884, 0.7067], ["O", "4a", 0.3208, 0.1724, 0.2569], ["O", "4a", 0.4569, 0.2148, 0.6253], ["N", "4a", 0.3088, 0.0072, 0.397], ["N", "4a", 0.349, 0.0981, 0.4467], ["Br", "4a", 0.0904, 0.2657, 0.5631], ["Br", "4a", 0.1716, 0.4679, 0.027]], "relaxed_in": "r²SCAN+rVV10", "starting_structure": "a measured one from the Crystallography Open Database"}, "ground_state": {"method": "r²SCAN+rVV10", "program": "our DFT code", "energy_above_hull_meV_per_atom": 325, "magnetic_order": "none"}, "notes_on_the_results": {"notes": ["VASP then ran DD-RSH-CAM on one of the defect's structures and on the perfect cell, with the atoms held. Those are the states that were stable in r²SCAN or might become so, and the hybrid hasn't tested any other charge. The valence-band top is the perfect cell's highest level, moved by r²SCAN's step from its k-point to the true top, and the gap of 4.5 eV is DD-RSH-CAM's by our DFT code. DD-RSH-CAM's share of exact exchange falls from 100% at short range to 30% at long range, which is the inverse of the crystal's electronic permittivity, and is half way between at 0.4 Å.", "The defect is neutral at every Fermi level, with no level found in the gap. No positive state was found to be stable in the gap. No negative state was found to be stable in the gap.", "Counting from the valence-band top, the study from r²SCAN+rVV10's energies, in HSE06's gap of 3.2 eV, has no level in the gap.", "At a charge of 0, one H atom nearby moves 1.8 Å, into the empty site, and then has 1 C at 1.09 Å, while one other H atom moves 1.2 Å towards the site, and two C have formed a bond of 1.50 Å.", "At a charge of 0, DD-RSH-CAM leaves a force of 0.9 eV/Å, net of any in the perfect cell, on an atom, so that state might gain up to some tenths of an eV by relaxing.", "The remaining notes are on the crystal's structure and ground state.", "Its volume ends 6% smaller than in the measured structure from which it began. The calculation leaves out thermal and zero-point expansion."]}, "run_times": {"this_property": ["Our DFT code, r²SCAN DFPT permittivity and Born charges with their ground state (68 atoms, 30 k-points, further k-points of its own for the field's response): 1.9 min on 16 vCPUs (Intel Xeon).", "Our DFT code, RPA@r²SCAN dielectric matrix at one q-point with its ground state (68 atoms, 1 k-point, 3,015 empty bands, 100 eV screening cutoff): 2.8 min on 16 vCPUs (Intel Xeon).", "Our DFT code, DD-RSH-CAM single point (68 atoms, 18 k-points): 4.9 min on 32 vCPUs (Intel Xeon).", "Our DFT code, DD-RSH-CAM's screened stand-in single point with band energies (68 atoms, 18 k-points, bands at 1 k-point): 4.9 min on 32 vCPUs (Intel Xeon).", "Our DFT code, r²SCAN single point, 2 runs (68 atoms): 25 s (18 k-points) and 53 s (63 k-points) on 16 vCPUs (Intel Xeon).", "Our DFT code, r²SCAN single point with band energies, 3 runs (68 atoms): from 22 s (18 k-points, bands at 12 k-points) to 48 s (18 k-points, bands at 52 k-points) on 16 vCPUs (Intel Xeon), summing to 98 s.", "Our DFT code, HSE06 single point with band energies (68 atoms, 18 k-points, bands at 1 k-point): 4.3 min on 32 vCPUs (Intel Xeon).", "Our DFT code, r²SCAN DFPT Γ-point phonons, permittivity and Born charges with their ground state (68 atoms, 30 k-points, further k-points of its own for the field's response): 17 min on 16 vCPUs (Intel Xeon).", "pydefect, finite-size charge corrections, 12 runs: 2 to 5 s each on 4 vCPUs, summing to 34 s.", "Its runs, timed or not, include those on the perfect crystal, and the semilocal search for the defect's structures."]}}